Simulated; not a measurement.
{"formula": "CaAl2Si2O7(OH)2·H2O", "space_group": "Cmcm", "property": "band gap under pressure", "method": {"name": "r²SCAN, from cells of slightly less and more volume with the shape and atoms relaxed, at 0 K", "program": "dft", "known_error": "In our tests of r²SCAN on nine mostly stiff crystals without moments, the gap's dE/d ln V was on average 1.0 eV from the measured one and its dE/dP 7 meV per GPa, though a soft crystal's error per GPa can be many times that."}, "notes": ["The remaining notes are on the crystal's structure and ground state.", "The gap in r²SCAN is typically 20 to 30% too narrow, by our tests."], "caution": "Some of these results are doubtful; see the notes after them.", "values": {"gap_slope_with_pressure_meV_per_GPa": 53.2, "gap_slope_with_log_volume_eV": -6.93, "least_direct_gap_slope_with_log_volume_eV": -6.93, "hydrostatic_bulk_modulus_GPa": 130}, "structure": {"cell": {"a": 5.823, "b": 8.824, "c": 13.136}, "sites": [["Ca", "4c", 0, 0.1656, 0.25], ["Al", "8d", 0.25, 0.25, 0], ["H", "8f", 0, 0.0348, 0.5644], ["H", "8f", 0, 0.1645, 0.6882], ["Si", "8f", 0, 0.4826, 0.6327], ["O", "4c", 0, 0.4502, 0.25], ["O", "4c", 0, 0.8962, 0.25], ["O", "8f", 0, 0.1427, 0.552], ["O", "8f", 0, 0.3602, 0.0652], ["O", "16h", 0.2293, 0.3819, 0.6153]], "relaxed_in": "r²SCAN", "starting_structure": "a measured one from the Crystallography Open Database"}, "ground_state": {"method": "r²SCAN", "program": "dft", "energy_above_hull_meV_per_atom": 0, "band_gap_eV": 6.08, "magnetic_order": "none"}, "notes_on_the_results": {"notes": ["With 2% less and more volume (steps of 0.02 in ln V), and the shape and atoms relaxed, the pressure changes by +2.73 and −2.48 GPa, which is a bulk modulus of 130 GPa. Each 1% of volume changes a by 0.38%, b by 0.37% and c by 0.25%.", "The r²SCAN gap changes by +139 meV when squeezed and by −139 meV when stretched, so dE/d ln V is −6.93 eV and dE/dP is 53.2 meV per GPa.", "The gap stays direct, so the least direct gap has nearly the same slope.", "Its elastic constants didn't settle whether the structure is mechanically stable, and these results are for it with its symmetry kept."]}, "run_times": {"this_property": ["r²SCAN relaxation in a fixed cell, 4 runs (38 atoms, 147 k-points): from 16 s (3 steps) to 38 s (6 steps) on 16 vCPUs, summing to 2.1 min.", "r²SCAN relaxation in a fixed cell, 2 runs (38 atoms, 147 k-points): 30 s (2 steps) and 39 s (5 steps) on 16 vCPUs (Intel Xeon).", "r²SCAN single point with band energies, 3 runs (38 atoms, bands at 20 k-points): from 6 s (30 k-points) to 12 s (32 k-points) on 16 vCPUs (Intel Xeon), summing to 27 s.", "Together these used 60 vCPU-minutes."]}}